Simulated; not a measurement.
{"step": "Si2* → 2 Si*", "face": "PtSi(011)", "about": "Part of a survey of atoms and small clusters of C, B, Si and P, some with N or O, which a precursor or co-reactant might leave in the thermal atomic layer deposition of PtSi on itself. The slab was cut from the crystal at rev-vdW-DF2's lattice (a = 5.657, b = 3.626, c = 5.967 Å), and is 8.2 Å thick, with its lowest 50% of atoms held and Si outermost. In rev-vdW-DF2 it had the lowest surface energy of 37 endings of 9 low-index faces that aren't polar, each in its smallest cell, at chemical potentials midway between those of the film's equilibria with its two neighbouring solids. In rev-vdW-DF2's tests of this slab with Cl, CO and an adatom, a finer k-mesh than the energies' moved an energy of adsorption by up to 0.02 eV (1.4%), and more held layers by 0.11 eV (9.7%), where the percentages are of those energies' mean size.", "method": "Plane-wave PAW DFT in our DFT code. rev-vdW-DF2 made the structures and vibrations, from starts that learned potentials proposed, and r²SCAN+rVV10, optB88-vdW and RPBE are single points on those structures. optB88-vdW is close kin to rev-vdW-DF2, so their agreement shows little, and RPBE has no dispersion, so it binds large fragments too weakly. A star marks what is adsorbed. Each fragment is alone in its cell on a clean face, where a film that grows is crowded and rough. Energies are electronic, with no zero-point energy unless they say so. The slab is Pt48Si48, with its lowest 48 atoms held, in a cell of 1.58 nm² by 22.5 Å, with a dipole correction. Its k-mesh is 2×2 shifted for structures and 2×2 shifted for energies, which are extrapolated from a Gaussian smearing of 0.2 eV. Each energy had a search for lower electronic states. rev-vdW-DF2's also tested for a magnet, and the other methods have spin only where it found one. Wavenumbers are with the slab held still, so by the reduced mass the stretch of a bond to one of its atoms is too low, by up to about half where that atom is much the lighter. Reactants and products are each at their lowest found, and apart, from runs that aren't among those timed here. Atoms count as bonded within 1.22 times the sum of their covalent radii plus 0.1 Å, and hollows of different stacking aren't told apart.", "search": "The learned potential PET-MAD began 18 scans and 40 guesses with the bonds half made, and refined the lowest, which it also tried at 24 other places. Another learned potential climbed from 32 copies of the lowest tops. DFT tried 3 of the lowest paths, and a lower one may exist. Moves between sites and conformers are taken to be faster than the step. One calculator jumped between all these structures, which is the likely cause of any warning on its trajectory's energy.", "known_errors": ["Against 15 barriers of small molecules on Ru, Rh, Ir and NiAl, derived from measurements (three are those of functionals that match molecular beams, one of them RPBE), the mean absolute error was 0.41 eV (46% of the mean size) in rev-vdW-DF2, 0.50 (55%) in r²SCAN+rVV10, 0.35 (39%) in optB88-vdW and 0.16 (18%) in RPBE. On average rev-vdW-DF2 put the 7 from the gas 0.56 eV (77%) too low, the 5 splittings on the surface 0.29 eV (31%) too low and the 3 recombinations 0.28 eV (22%) too high. In rev-vdW-DF2, 29 differences between them of over 0.2 eV (0.87 on average) were 58% off, and 86% had the right sign. So rev-vdW-DF2 missed our pass mark (0.2 eV and 25%, with differences under 50% off and 85% right in sign). RPBE met it. Trends between faces are barely tested. No measured case had a halogen, a precursor or a large ligand, or was on Mo or a silicide.", "No measured case had B, Si, P, a bare cluster or a C–C scission, and the error in an energy of formation grows with each atom.", "A random 162 steps were searched again on PET-MAD alone, about three times as hard and from another seed. In rev-vdW-DF2 its top was over 0.1 eV lower (about 14% of a typical barrier) in 24, and that much higher in 11. Only 10 of the lower ones were converged saddles that lead to the products, and those were at most 0.5 eV lower.", "As a test of the program alone, VASP made r²SCAN+rVV10 single points on the same structures for 1099 steps of smaller fragments without spin. Its barriers differed from our DFT code's by a mean 0.004 eV (0.6% of their mean size), and by at most 0.03."], "outcome": "The top is a saddle that was converged on DFT's forces, with a negative curvature along its mode. DFT relaxations from its two sides gave the structures before and after it. Those could stop at 0.05 eV/Å, so either may be a shelf and no true minimum.", "top_above_the_reactants_eV": {"rev-vdW-DF2": 0.58, "r²SCAN+rVV10": 0.58, "optB88-vdW": 0.59, "RPBE": 0.52, "range": "0.07 eV, 12% of their mean size (0.01 eV without RPBE)"}, "reaction_energy_eV": {"rev-vdW-DF2": 0.3, "r²SCAN+rVV10": 0.13, "optB88-vdW": 0.31, "RPBE": 0.13, "range": "0.18 eV, 83% of their mean size (0.18 eV without RPBE)", "signs": "agree"}, "rates": {"about": "By transition-state theory, at kT/h over the highest in free energy of the top and the two sides, with no tunnelling, diffusion or count of equivalent paths. Where two fragments meet, a constant is per site, and is to be multiplied by both coverages. The adsorbate's atoms vibrate harmonically on a rigid slab, with imaginary modes and those under 50 cm⁻¹ raised to that, which understates the entropy of what is loosely bound.", "°C": [200, 300, 400], "forward": {"rev-vdW-DF2_zero_point_change_to_the_top_eV": -0.02, "rev-vdW-DF2_prefactor_over_the_top_at_300_°C_per_s": "7.6e+12", "log10_rate_constant_per_s": {"rev-vdW-DF2": [6.9, 8.0, 8.7], "r²SCAN+rVV10": [6.9, 7.9, 8.7], "optB88-vdW": [6.8, 7.9, 8.6], "RPBE": [7.5, 8.5, 9.2], "range": [0.7, 0.6, 0.6], "range_without_RPBE": [0.1, 0.1, 0.1]}}, "backward": {"rev-vdW-DF2_zero_point_change_to_the_top_eV": -0.01, "rev-vdW-DF2_prefactor_over_the_top_at_300_°C_per_s": "3.0e+12", "log10_rate_constant_per_s": {"rev-vdW-DF2": [9.6, 10.1, 10.4], "r²SCAN+rVV10": [7.7, 8.6, 9.2], "optB88-vdW": [9.6, 10.1, 10.5], "RPBE": [8.4, 9.1, 9.6], "range": [1.9, 1.5, 1.3], "range_without_RPBE": [1.9, 1.5, 1.3]}}}, "in_rev-vdW-DF2": {"apart": {"Si2*": "Si to 2 Pt and 1 Si (×2)", "Si*": "Si to 1 Pt and 2 Si"}, "along_the_path": {"before": {"eV_against_the_top_on_the_structures_mesh": -0.26, "parting_Si1–Si2_Å": 2.48, "bonded": "Si to 1 Pt and 2 Si; Si to 2 Pt and 1 Si"}, "top": {"eV_against_the_top_on_the_structures_mesh": 0.0, "parting_Si1–Si2_Å": 3.33, "bonded": "Si to 2 Pt and 2 Si; Si to 2 Pt and 1 Si"}, "after": {"eV_against_the_top_on_the_structures_mesh": -0.07, "parting_Si1–Si2_Å": 4.07, "bonded": "Si to 2 Pt and 2 Si; Si to 2 Pt and 1 Si"}}, "at_the_top": {"bonds_to_the_slab_Å": {"Si1–Si(s)": [2.37, 2.4], "Si1–Pt(s)": [2.73, 2.96], "Si2–Si(s)": [2.48], "Si2–Pt(s)": [2.49, 2.56]}, "bader_charge_e": 0.82, "bader_charges_e": {"Si1": 0.32, "Si2": 0.5}, "work_function_eV": {"clean": 5.07, "with_it": 4.94}, "d_band_centre_of_the_bonded_atoms_when_clean_eV": -3.36, "largest_move_of_a_slab_atom_Å": 0.16, "wavenumbers_cm-1": "53i 121 201 244 258 266", "structure_Å": "Si1 0.00 0.00 1.46; Si2 2.50 -2.14 0.95; Pt(s) -1.07 1.02 -1.10; Pt(s) 0.98 -1.10 -0.83; Si(s) -1.37 -1.25 -0.05; Si(s) 1.18 1.37 -0.06; Pt(s) 3.73 -1.90 -1.20; Si(s) 3.44 -4.25 0.02"}}, "run_times": ["a search for a fragment's poses with the learned potential PET-MAD (98 atoms): 204 s on 16 vCPUs (AMD EPYC).", "a search for a step's saddles with the learned potential PET-MAD (98 atoms): 388 s on 16 vCPUs (Intel Xeon).", "rev-vdW-DF2 search for a saddle and its ends in our DFT code, with the learned potential PET-MAD choosing the steps, 2 runs (98 atoms): 200 to 598 s each on 16 vCPUs (AMD EPYC).", "rev-vdW-DF2 relaxation of a slab in our DFT code (96 atoms): 43 s on 16 vCPUs (AMD EPYC).", "rev-vdW-DF2 single point on a slab in our DFT code, with a search for lower electronic states, 3 runs (96 to 98 atoms): 43 to 395 s each on 16 vCPUs (AMD EPYC).", "r²SCAN+rVV10 single point on a slab in our DFT code, with a search for lower electronic states, 2 runs (96 to 98 atoms): 204 to 478 s each on 16 vCPUs (AMD EPYC, Intel Xeon).", "optB88-vdW single point on a slab in our DFT code, with a search for lower electronic states, 2 runs (96 to 98 atoms): 34 to 54 s each on 16 vCPUs (AMD EPYC).", "RPBE single point on a slab in our DFT code, with a search for lower electronic states, 2 runs (96 to 98 atoms): 36 to 43 s each on 16 vCPUs (AMD EPYC, Intel Xeon).", "searches for saddles and their ends with a learned potential, and not DFT (98 atoms): 5 s on one shared H100.", "rev-vdW-DF2 force constants of an adsorbate by finite differences in our DFT code (98 atoms): 206 s on 16 vCPUs (AMD EPYC)."]}